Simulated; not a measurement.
{"formula": "SrCu2Ga", "space_group": "R-3m", "property": "electric field gradients and quadrupole couplings", "method": {"name": "r²SCAN", "program": "dft", "known_error": "In our tests on 74 crystals, 83 quadrupole couplings of various elements lay typically 10% from the measured ones, and within 25% four times in five, though small ones can be far off."}, "notes": ["The gradients are for atoms at rest. Vzz is the tensor's principal value of largest size. A coupling is the size of eQVzz/h, for the isotope's tabulated quadrupole moment Q (Stone, IAEA, INDC(NDS)-0833, 2021)."], "caution": "Some of these results are doubtful; see the notes after them.", "structure": {"cell": {"a": 4.239, "c": 15.982}, "sites": [["Sr", "3a", 0, 0, 0], ["Cu", "6c", 0, 0, 0.1882], ["Ga", "3b", 0, 0, 0.5]], "relaxed_in": "r²SCAN", "starting_structure": "a measured one from the Crystallography Open Database"}, "values": {"sites": {"Sr": {"Vzz_1e21_V_per_m2": -7.56, "asymmetry": 0.0, "isotope": "87Sr", "quadrupole_coupling_size_MHz": 55.8, "highest_NQR_line_MHz": 9.29}, "Cu": {"Vzz_1e21_V_per_m2": 6.39, "asymmetry": 0.0, "Vzz_axis": "along c", "isotope": "63Cu", "quadrupole_coupling_size_MHz": 34.0, "highest_NQR_line_MHz": 17.0}, "Ga": {"Vzz_1e21_V_per_m2": 9.29, "asymmetry": 0.0, "isotope": "69Ga", "quadrupole_coupling_size_MHz": 38.4, "highest_NQR_line_MHz": 19.2}}}, "ground_state": {"method": "r²SCAN", "program": "dft", "energy_above_hull_meV_per_atom": 0, "magnetic_order": "none"}, "notes_on_the_results": {"notes": ["By Löwdin's projections, Cu's d orbitals hold 9.74 electrons, and dxy + dx²−y² − (dxz + dyz)/2 − dz² is −0.05, with z along the axis of Vzz. These counts move charge from anions to cations, so they compare only between sites with like neighbours, and to about 0.03 electron. A positive imbalance makes Vzz more positive, but uneven p orbitals, which aren't counted, often outweigh it.", "At Sr and Ga, a coarser mesh of k-points may change the gradient by up to a quarter, or by 0.04 × 10²¹ V/m² where it is small."]}, "run_times": {"this_property": ["r²SCAN single point with electric field gradients, 2 runs (4 atoms): 15 s (5,400 k-points) and 33 s (16,000 k-points) on 16 vCPUs (AMD EPYC).", "r²SCAN single point (4 atoms, 2,560 k-points): 25 s on 4 vCPUs (Intel Xeon).", "Together these used 14 vCPU-minutes."]}}